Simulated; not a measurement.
{"formula": "GeS", "space_group": "Pnma", "property": "relaxed structure and ground state", "method": {"name": "vdW-DF3-opt2", "program": "VASP 6.6.1", "in_general": "The crystal is relaxed with density functional theory in VASP, a plane-wave PAW code, using vdW-DF3-opt2, a nonlocal van der Waals functional, with spin. DFT starts from a learned potential's guess (PET-MAD or PET-OMat) where that lies near the starting structure, and from the starting structure too where the guess goes far. A few collinear magnetic orders are tried wherever a moment survives, and the relaxation keeps the starting symmetry unless such an order lowers it. All this is at 0 K, for perfectly ordered crystals, without zero-point energy, spin–orbit coupling or a Hubbard U. VASP gives the energies, forces and stresses, and our own optimiser moves the atoms and the cell, with the stress corrected for the finite cutoff."}, "values": {"volume_Å3_per_atom": 20.71, "density_g_per_cm3": 4.2, "formation_energy_eV_per_atom": -0.343, "band_gap_eV": 1.06, "least_direct_gap_eV": 1.17, "magnetic_order": "none"}, "structure": {"cell": {"a": 10.53, "b": 3.678, "c": 4.279}, "sites": [["Ge", "4c", 0.1221, 0.25, 0.1276], ["S", "4c", 0.3506, 0.25, 1.0048]], "relaxed_in": "vdW-DF3-opt2", "starting_structure": "a measured one from the Crystallography Open Database", "before_relaxation": {"space_group": "Pnma", "cell": {"a": 10.47, "b": 3.641, "c": 4.297}, "sites": [["Ge", "4c", 0.122, 0.25, 0.127], ["S", "4c", 0.3491, 0.25, 0.9989]]}}, "measured": ["Measured at an unlisted temperature: a = 10.470 Å, b = 3.641 Å and c = 4.297 Å (Bissert and Hesse, Acta Crystallographica B 34, 1322, 1978; COD 2107064). The relaxed volume is 1.2% larger. In the measured cell, the relaxed fractional coordinates put every atom within 0.03 Å of its measured place."], "notes_on_the_results": {"notes": ["Relaxed GeS: space group Pnma, 8 atoms in the primitive cell, 20.71 Å³ per atom, 4.20 g/cm³", "Neighbours: Ge has 3 S at 2.46 Å [GeS₃ trigonal pyramid]. S has 3 Ge at 2.46 Å. The shortest Ge–Ge distance is 3.34 Å.", "The strongest bonds, judged by their lengths, form layers, and the shortest contact between those is Ge–S at 3.26 Å.", "Formation energy: −0.343 eV per atom, from Ge (space group Fd-3m) and orthorhombic S₈ (space group Fddd).", "Magnetism: no moments survive from a start with parallel spins.", "Band gap (vdW-DF3-opt2): 1.06 eV, indirect, from a point near k = (0, 0, 0.31) to Γ. The least direct gap is 1.17 eV, at Γ. Here k is in the reciprocal axes of the conventional cell."]}, "run_times": {"this_calculation": ["VASP, vdW-DF3-opt2 single point (8 atoms, 24 k-points, spin-polarised, light settings): 21 s on 16 vCPUs (AMD EPYC).", "The learned potential PET-OMat, finite-difference Hessian to precondition DFT's relaxation, 3 runs (8 atoms): 9 to 10 s each on 4 vCPUs (AMD EPYC), summing to 29 s.", "VASP, vdW-DF3-opt2 relaxation, 3 runs (8 atoms): from 86 s (32 k-points, 4 steps) to 2.8 min (120 k-points, 5 steps) on 16 vCPUs (AMD EPYC), summing to 7.1 min.", "VASP, vdW-DF3-opt2 single point with band energies (8 atoms, 60 k-points, bands at 149 k-points): 5.0 min on 16 vCPUs (AMD EPYC).", "Together these used 3.4 vCPU-hours."]}}